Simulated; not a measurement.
{"guest": "O", "face": "γ-TiAl(110)", "about": "O in place of Ti, from the face inwards. That bears on whether it gathers at the face of a growing film of TiAl, or is buried in it. The face was cut from the crystal with a = 2.81, c = 4.06 Å, with Al outermost. Its indices are those of the usual four-atom cell, whose a is √2 times that one. In r²SCAN+rVV10 a thinner clean slab has a lower magnetic state, which isn't used.", "method": "Plane-wave PAW DFT in VASP 6.6.1, with its usual datasets at 450 eV. rev-vdW-DF2 made the structures, from the proposals of the learned potential PET-MAD. RPBE, BEEF-vdW and r²SCAN+rVV10 are single points on those, with all lengths scaled to each one's own lattice. The face is an ideal one, in a small cell with no other defect, and energies are electronic unless they say otherwise. The slab is Al30Ti24, 11.2 Å thick with its lowest 18 atoms held, in a cell of 0.68 nm² by 24.7 Å. Its k-mesh is 3×3 for structures and 4×4 shifted for energies, which are extrapolated from a Gaussian smearing of 0.2 eV, and have a dipole correction. The slab's runs have no spin, and each state was tested for a magnet from one start in rev-vdW-DF2. Against rev-vdW-DF2's, lengths are +1.2% in RPBE, +0.4% in BEEF-vdW, +0.0% in r²SCAN+rVV10. The guest is counted from H2O less H2, in the gas, and the atom that it replaces from solid Ti, which needn't be in equilibrium with this compound.", "search": "One Ti atom was replaced in each of 2 of its planes. At each site, PET-MAD relaxed 32 starts up to 1.5 Å off the site, and DFT the lowest one or two that stayed within 2.4 Å of it and left the other atoms on theirs. Any structure in which whole planes of the film had slid was set aside, even if lower, since these values are for the unfaulted film. The guest may be lower between the atoms, on top of the face, or where a neighbour has filled the site, none of which is sought here, and nor is any barrier.", "known_errors": ["Our check against measurements, mostly quoted ones, had only lone atoms in pure metals, with no halogen and only two on a lattice site. It added the interstitials' zero-point energies. For the deepest H's energy against the enthalpy of solution in the bulk, in 14 cases (H), rev-vdW-DF2 was off by a mean 0.11 eV (24% of their mean size), and by 21% in the changes between them, which met our mark. The first figure is 42% in RPBE, 52% in BEEF-vdW and 23% in r²SCAN+rVV10. For the face's state against the deepest, beside the enthalpy of segregation, in 15 cases (C, S, Si and H), rev-vdW-DF2 was off by a mean 0.29 eV (23% of their mean size), and by 56% in the changes between them, which missed our mark. The first figure is 25% in RPBE, 25% in BEEF-vdW and 30% in r²SCAN+rVV10. Those on a lattice site were off by 0.70 eV (50%) and 0.75 eV (79%), against measurements that we had marked beforehand as weak.", "In random samples, the differences between a case's states and tops moved by a mean 0.01 eV (1% of their mean size) and at most 0.10 eV, in 174 cases, with two more k-points each way in rev-vdW-DF2. Lone atoms' formation energies then moved by a mean 0.01 eV (1% of their mean size) and at most 0.14 eV, in 171 cases. The Bader charges' grid wasn't tested.", "Our DFT code, a second code with its own datasets, differed on the energies between states and tops by a mean 0.02 eV (1% of their mean size) and at most 0.14 eV, in 122 cases, and in r²SCAN+rVV10 by a mean 0.02 eV (1% of their mean size) and at most 0.15 eV, in 122 cases. It didn't repeat the formation energies.", "On lattice sites, a larger slab moved those differences in rev-vdW-DF2 by a mean 0.11 eV (13% of their mean size) and at most 0.53 eV, in 18 cases, and the formation energies by a mean 0.09 eV (5% of their mean size) and at most 0.59 eV, in 20 cases.", "Between the atoms, a larger slab moved those differences in rev-vdW-DF2 by a mean 0.08 eV (4% of their mean size) and at most 0.37 eV, in 9 cases, and the formation energies by a mean 0.05 eV (4% of their mean size) and at most 0.20 eV, in 9 cases.", "With three times the starts, on the same potential, 1 of 119 states and 1 of 15 tops were new or over 0.05 eV lower."], "sites": [{"site_under_the_outermost_atoms_Å": 1.3, "the_guest_lies": "beside or over the vacancy, rather than in it", "formation_energy_eV": {"rev-vdW-DF2": -0.52, "RPBE": -0.04, "BEEF-vdW": -0.33, "r²SCAN+rVV10": -0.36, "range": "0.48 eV, 154% of their mean size", "signs": "agree"}, "energy_over_that_at_4.2_Å_eV": {"rev-vdW-DF2": -0.54, "RPBE": -0.64, "BEEF-vdW": -0.73, "r²SCAN+rVV10": -0.56, "range": "0.19 eV, 31% of their mean size", "signs": "agree"}, "in_rev-vdW-DF2": {"move_off_the_site_Å": 1.91, "height_over_the_clean_face's_outermost_atoms_Å": 0.01, "nearest_neighbours_Å": {"Al": [1.84, 1.84], "Ti": [1.98]}, "bader_charge_e": -1.58, "largest_move_of_a_film_atom_Å": 0.32, "it_and_its_neighbours_Å": "O 0.00 0.00 0.01; Al 1.66 0.80 -0.03; Al -1.80 -0.38 -0.04; Ti 0.45 -1.35 -1.37"}}, {"site_under_the_outermost_atoms_Å": 4.2, "the_guest_lies": "beside or over the vacancy, rather than in it", "formation_energy_eV": {"rev-vdW-DF2": 0.02, "RPBE": 0.6, "BEEF-vdW": 0.4, "r²SCAN+rVV10": 0.2, "range": "0.58 eV, 190% of their mean size", "signs": "too near zero to tell"}, "in_rev-vdW-DF2": {"move_off_the_site_Å": 1.87, "height_over_the_clean_face's_outermost_atoms_Å": -2.8, "nearest_neighbours_Å": {"Ti": [2.03, 2.03, 2.15], "Al": [2.05, 2.05]}, "bader_charge_e": -1.57, "largest_move_of_a_film_atom_Å": 0.11, "it_and_its_neighbours_Å": "O 0.00 0.00 -2.80; Ti -0.49 1.40 -4.17; Ti 0.43 -1.29 -1.29; Al -1.95 -0.65 -2.77; Al 1.93 0.69 -2.78; Ti -0.47 1.42 -1.25"}}], "run_times": ["rev-vdW-DF2 single points on a crystal at several volumes in VASP, 2 runs (2 atoms): 267 to 539 s each on 16 vCPUs (AMD EPYC, Intel Xeon).", "RPBE single points on a crystal at several volumes in VASP, 2 runs (2 atoms): 44 to 63 s each on 16 vCPUs (AMD EPYC).", "BEEF-vdW single points on a crystal at several volumes in VASP, 2 runs (2 atoms): 256 to 542 s each on 16 vCPUs (AMD EPYC, Intel Xeon).", "r²SCAN+rVV10 single points on a crystal at several volumes in VASP, 2 runs (2 atoms): 143 to 160 s each on 16 vCPUs (AMD EPYC).", "a search with the learned potential PET-MAD, 3 runs (54 atoms): 42 to 110 s each on 16 vCPUs (AMD EPYC).", "rev-vdW-DF2 relaxation of a slab in VASP, with the learned potential PET-MAD choosing the steps, 6 runs (54 atoms): 551 to 788 s each on 16 vCPUs (AMD EPYC, Intel Xeon).", "rev-vdW-DF2 single point on a slab in VASP, with Bader's charges by critic2, 4 runs (54 atoms): 544 to 763 s each on 16 vCPUs (AMD EPYC).", "RPBE, BEEF-vdW and r²SCAN+rVV10 single points on a slab in VASP, 3 runs (54 atoms): 2,241 to 5,057 s each on 16 vCPUs (AMD EPYC).", "rev-vdW-DF2 test for spin in VASP, 3 runs (54 atoms): 1,122 to 1,442 s each on 16 vCPUs (AMD EPYC, Intel Xeon).", "rev-vdW-DF2 relaxation of a molecule, and its single points in four functionals, in VASP, 2 runs (2 to 3 atoms): 132 to 209 s each on 16 vCPUs (AMD EPYC)."]}